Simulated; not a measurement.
{"formula": "YSeF", "space_group": "R-3m", "property": "band gap", "method": {"name": "HSE06, without phonons or spin–orbit coupling, but for the values that name the coupling", "program": "dft", "known_error": "In our tests on 150 semiconductors to which it gave 1 to 4 eV, HSE06 missed the measured gap by 0.3 eV on average, and was up to about 1 eV too narrow in ionic ones."}, "notes": ["The change that spin–orbit coupling makes to the gap is from HSE06 made self-consistent with it.", "In our tests on 16 gaps under 4 eV, HSE06 with the coupling was 0.2 eV narrower than measured on average, and it can be 1 eV narrower in an ionic crystal.", "Coordinates of k are in the reciprocal axes of the conventional cell."], "caution": "The crystal's structure or ground state is in some doubt; see the notes after the results.", "values": {"band_gap_eV": 2.58, "gap_type": "indirect", "valence_top_at": "Γ", "conduction_bottom_at": "zone-boundary point k = (0, 0.5, 1)", "least_direct_gap_eV": 3.46, "least_direct_gap_at": "zone-boundary point k = (0, 0.5, 1)", "band_gap_with_spin_orbit_eV": 2.42, "least_direct_gap_with_spin_orbit_eV": 3.39}, "structure": {"cell": {"a": 4.054, "c": 26.816}, "sites": [["Y", "3a", 0, 0, 0], ["Y", "3b", 0, 0, 0.5], ["Se", "6c", 0, 0, 0.107], ["F", "6c", 0, 0, 0.3226]], "relaxed_in": "r²SCAN", "starting_structure": "a calculated one from the Open Quantum Materials Database"}, "ground_state": {"method": "r²SCAN", "program": "dft", "energy_above_hull_meV_per_atom": 35, "band_gap_eV": 2.12, "magnetic_order": "none"}, "notes_on_the_results": {"notes": ["The remaining notes are on the crystal's structure and ground state.", "Another structure of this formula, one from the Materials Project in space group P2_1/m, lies 23 meV per atom below the crystal."]}, "run_times": {"this_property": ["HSE06 single point with band energies (6 atoms, 100 k-points, bands at 2 k-points): 16 s on 16 vCPUs (AMD EPYC).", "r²SCAN+SOC single point with band energies (6 atoms, 64 k-points, with a search for the band edges over many further k-points): 7 s on 16 vCPUs (AMD EPYC).", "HSE06+SOC single point (6 atoms, 100 k-points): 39 s on 16 vCPUs (AMD EPYC).", "Together these used 17 vCPU-minutes."]}}